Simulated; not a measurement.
{"formula": "Dy2Rh3Ge5", "space_group": "Ibam", "property": "electric field gradients and quadrupole couplings", "method": {"name": "r²SCAN", "program": "our DFT code", "known_error": "In our tests on 74 crystals, 83 quadrupole couplings of various elements lay typically 10% from the measured ones, and within 25% four times in five, though small ones can be far off."}, "notes": ["The gradients are for atoms at rest. Vzz is the tensor's principal value of largest size. A coupling is the size of eQVzz/h, for the isotope's tabulated quadrupole moment Q (Stone, IAEA, INDC(NDS)-0833, 2021). A site's number counts its element's sites in the structure's order.", "In our tests on five metals of lanthanides with 4f in the core, each relaxed in both codes, our DFT code's and VASP's gradients at atoms other than the lanthanide and Pt differed by up to a quarter, and small ones and their asymmetries by more.", "Any hyperfine field from the 4f moments of Dy is left out.", "The remaining notes are on the crystal's structure and ground state.", "Dy is calculated as trivalent, with its 4f electrons held in the core, so their moment and levels are left out. Its PAW file is pslibrary's, regenerated with an added f projector that was set by agreement with VASP."], "caution": "Some of these results are doubtful; see the notes after them.", "values": {"sites": {"Dy": {"Vzz_1e21_V_per_m2": null}, "Rh1": {"Vzz_1e21_V_per_m2": -4.44, "asymmetry": 0.65}, "Rh2": {"Vzz_1e21_V_per_m2": 2.9, "asymmetry": 0.79}, "Ge1": {"Vzz_1e21_V_per_m2": 6.78, "asymmetry": 0.36, "Vzz_axis": "along c", "isotope": "73Ge", "quadrupole_coupling_size_MHz": 32.2, "highest_NQR_line_MHz": 5.3}, "Ge2": {"Vzz_1e21_V_per_m2": 8.72, "asymmetry": 0.39, "Vzz_axis": "at 73° to its shortest bond (to Rh)", "isotope": "73Ge", "quadrupole_coupling_size_MHz": 41.3, "highest_NQR_line_MHz": 6.8}, "Ge3": {"Vzz_1e21_V_per_m2": -10.8, "asymmetry": 0.19, "Vzz_axis": "at 23° to its shortest bond (to Rh)", "isotope": "73Ge", "quadrupole_coupling_size_MHz": 51.0, "highest_NQR_line_MHz": 8.48}}}, "structure": {"cell": {"a": 10.051, "b": 11.85, "c": 5.922}, "sites": [["Dy", "8j", 0.2284, 0.3654, 0], ["Rh", "4a", 0, 0, 0.25], ["Rh", "8j", 0.1069, 0.6423, 0], ["Ge", "4b", 0.5, 0, 0.25], ["Ge", "8g", 0, 0.2202, 0.25], ["Ge", "8j", 0.1635, 0.0977, 0]], "relaxed_in": "r²SCAN", "starting_structure": "a calculated one from the Materials Project"}, "ground_state": {"method": "r²SCAN", "program": "our DFT code", "energy_above_hull_meV_per_atom": 0, "magnetic_order_without_4f_moments": "none"}, "notes_on_the_results": {"notes": ["In 10²¹ V/m², Vzz comes out as −2.77 (asymmetry 0.88) at Dy. That isn't given as a value, since the 4f electrons are frozen as a round shell, which leaves out their own gradient.", "By Löwdin's projections, Ge1's p orbital along the axis of Vzz holds 0.86 electrons, and the two across it 1.00 each on average; Ge2's p orbital along the axis of Vzz holds 0.83 electrons, and the two across it 0.98 each on average; Ge3's p orbital along the axis of Vzz holds 1.06 electrons, and the two across it 0.91 each on average. These counts move charge from anions to cations, so they compare only between sites with like neighbours, and to about 0.03 electron. In our tests an imbalance of under 0.2 electron followed the gradient poorly.", "At Rh1 and Rh2, a coarser mesh of k-points may change the gradient by up to a quarter, or by 0.04 × 10²¹ V/m² where it is small.", "Where the asymmetry is near 1, Vzz's sign and axis say little.", "The remaining notes are on the crystal's structure and ground state.", "The crystal's relaxation began in space group C2/c with 20 atoms in the primitive cell, and ended within 0.03 Å of the higher symmetry of space group Ibam.", "Learned potentials relaxed some other structures of this formula and put them higher, and DFT didn't calculate them, so one may still be lower."]}, "run_times": {"this_property": ["Our DFT code, r²SCAN single point with electric field gradients, 2 runs (20 atoms): 30 s (288 k-points) and 57 s (576 k-points) on 16 vCPUs (AMD EPYC).", "Our DFT code, r²SCAN single point (20 atoms, 288 k-points): 46 s on 16 vCPUs (AMD EPYC).", "Together these used 35 vCPU-minutes."]}}